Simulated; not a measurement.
{"formula": "MgAg3", "space_group": "Pm-3m", "property": "phonon-limited electrical resistivity", "method": {"name": "Harmonic phonons and their coupling to the electrons by linear response in r²SCAN, without spin–orbit coupling, and then the Boltzmann equation, whose result our own script scales to the converged plasma energy", "program": "dft", "known_error": "In our tests it gave 0.35 to 1.6 times the measured resistivities of 37 compounds, and typically 0.85 times."}, "notes": ["The mesh of phonons stands for a supercell 12 Å wide. The electrons' smearing of 0.4 eV, with which the phonons were calculated, can hide a weak charge-density wave. For the sums over the Fermi surface, the phonons and their coupling were interpolated onto a much denser mesh.", "The wire is a square one along an edge of the cubic cell, whose walls scatter every electron diffusely. Wires in other directions may differ: in our two tests on cubic metals, they gave up to 7% more in NiAl, and about twice as much in ReO₃.", "In our tests on 20 superconductors, λ in r²SCAN was typically 1.5 times the value inferred from experiment."], "caution": "Some of these results are doubtful; see the notes after them.", "structure": {"cell": {"a": 4.118}, "sites": [["Mg", "1a", 0, 0, 0], ["Ag", "3c", 0, 0.5, 0.5]], "relaxed_in": "r²SCAN", "starting_structure": "a calculated one from the Materials Project"}, "values": {"resistivity_300K_microohm_cm": 3.0, "resistivity_rise_300K_percent_per_K": 0.35, "resistivity_77K_microohm_cm": 0.58, "resistivity_of_8nm_wire_along_best_of_three_axes_300K_microohm_cm": 14, "current_weighted_mean_free_path_300K_nm": 29, "drude_lifetime_300K_fs": 20, "electronic_thermal_conductivity_by_wiedemann_franz_300K_W_per_m_K": 240, "plasma_energy_eV": 9.0, "root_mean_square_fermi_speed_1e6_m_per_s": 1.39, "states_of_both_spins_at_fermi_level_per_eV_per_atom": 0.28, "electron_phonon_coupling_lambda": 0.2, "transport_electron_phonon_coupling": 0.21, "phonon_energy_below_which_half_of_the_transport_coupling_lies_meV": 11, "phonon_energy_below_which_half_of_the_resistivity_at_77K_lies_meV": 10}, "ground_state": {"method": "r²SCAN", "program": "dft", "energy_above_hull_meV_per_atom": 5, "magnetic_order": "none"}, "notes_on_the_results": {"notes": ["In μΩ cm, the resistivity is 1207 times the transport coupling, λ_tr, over the square of the plasma energy in eV, times 0.97 for how fully 300 K excites the phonons, and times 0.99 for the rest: the current favours the states that scatter least, and the bands change within kT of the Fermi level. The rise with temperature and the value at 77 K are by Ziman's formula, which at 77 K lay 10 to 80% above the full Boltzmann equation in our tests.", "The mean free path isn't scaled to the converged plasma energy, and its convergence with the mesh for the Fermi surface wasn't checked. With an eighth of the points on the mesh for the Fermi surface, the resistivity comes out within 1%, and the wire's differs by under 1%. The full mesh's density of states is within 3% of the converged one. The phonons' own mesh wasn't refined. The phonons were calculated directly at none of the wavevectors that would double the primitive cell, so an instability there could be missed.", "The remaining notes are on the crystal's structure and ground state.", "The crystal lies 5 meV per atom above another structure of this formula, one built by analogy with a form of MgAu₃, in space group Cmcm."]}, "run_times": {"this_property": ["r²SCAN single point (4 atoms, 128 k-points): 3 s on 4 vCPUs (AMD EPYC).", "r²SCAN relaxation, 2 runs (4 atoms, 4 steps): 8 s (9×9×9 k-mesh) and 18 s (3,456 k-points) on 4 vCPUs (Intel Xeon).", "r²SCAN DFPT electron–phonon coupling with its ground state, Boltzmann resistivity and Eliashberg equations (4 atoms, 9×9×9 k-mesh, 3×3×3 q-mesh, 24×24×24 fine k- and q-mesh): 2.0 min on 16 vCPUs (AMD EPYC).", "Together these used 34 vCPU-minutes."]}}